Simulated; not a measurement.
{"title": "The residual resistivity of Rh (fcc) with Ge on sites of Rh, 2.9 for each 100 of all its sites", "composition, at.%": {"Rh": 97.1, "Ge": 2.9}, "the perfect crystal": "Rh (fcc), Fm-3m (225)", "series": ["The residual resistivity of Rh (fcc) with Ge on sites of Rh", "The residual resistivity of Rh (fcc) with defects, about 3 for each 100 of all the crystal's sites", "The residual resistivity of metals with Ge on sites of the host, about 3 for each 100 of all the crystal's sites"], "method": "The Kubo–Greenwood formula, summed by our own script on the levels and velocities of plane-wave PAW DFT in VASP 6.6.1, in r²SCAN, PBEsol and LDA, all on structures that PBEsol relaxed at 400 eV on 2×2×2 k-points. Each method has one self-consistent run on each cell, on 8 other inequivalent k-points, at 400 eV, with a Gaussian smearing of 0.1 eV and the PBE PAW datasets Ge and Rh. The runs have no spin, and no moments were tried. A periodic cell conducts perfectly by itself, so each one's conductivity, as a mean over directions, was summed with an added scattering rate η of 0.1 to 0.5 eV (a Lorentzian's half width), and fitted to 1/(ρ + aη) + cη. The result is the cells' mean ρ, and the extrapolation is our own. The atoms are at rest, so it leaves out phonons, as well as grain boundaries, surfaces, spin–orbit coupling and localisation beyond the cell.", "structures found by": "Three supercells of different shapes each had 208 Rh sites. In each, 6 random Rh atoms were replaced by Ge. Each cell was shaken and relaxed on the learned potential PET-MAD, and PBEsol then relaxed its atoms and its cell. The disorder is frozen in, and wasn't annealed. We didn't calculate whether the crystal would hold so much, or would hold it in this form, so a real film may instead have other defects, clusters or a second phase.", "our tests": "We compared about 680 of our results with about 3 defects for each 100 sites, in PBEsol, with the dilute limit by another method and program, which they needn't match exactly. In hosts with ample carriers, about 530 defects with no spin gave a median of 0.99 times that limit, with four fifths between 0.78 and 1.22 times, and all between 0.3 and 2.5. Another 70 weak scatterers, whose limit is under 5 µΩ·cm, gave 0.8 to 2.3 times, and 34 that were run with spin 0.2 to 1.9. In semimetals and other hosts with few carriers, 46 gave 0.1 to 3.3 times. That leaves out the cases that we call unresolved and ten whose guests lay in another place, and no larger amount was compared. The functionals share these errors, so their spread is no bound on them.", "lab check": "This method narrowly passed its lab check on crystals. r²SCAN (or PBEsol, for three with moments) was off by a factor of 1.32 on average, where our limit for passing is 1.35, against the measured residual resistivities of 21 crystals with 2 to 26% of vacancies or solutes. It gave 0.6 to 1.3 times the measured value, but 3.5 times for one nitride whose perfect crystal is unstable. It put in the right order all ten pairs that differ only in amount, and whose measured values differ by over 20%. None had interstitials or exchanged atoms, and none was of NiAl, TiN, Ru, Mo, Rh or Ir.", "results": {"r²SCAN": {"the residual resistivity, in µΩ·cm": 10.0, "the same from each cell alone, µΩ·cm": [9.5, 10, 10.6], "the same from η of 0.2 to 0.6 eV, µΩ·cm": 10.6, "the same for the perfect crystal, which should give zero, µΩ·cm": 0.3, "states at the Fermi level, per eV and atom": 1.1, "the perfect crystal's states there": 1.1}, "PBEsol": {"the residual resistivity, in µΩ·cm": 10.3, "the same from each cell alone, µΩ·cm": [9.6, 10.5, 10.8], "the same from η of 0.2 to 0.6 eV, µΩ·cm": 11.0, "the same for the perfect crystal, which should give zero, µΩ·cm": 0.3, "states at the Fermi level, per eV and atom": 1.2, "the perfect crystal's states there": 1.2}, "LDA": {"the residual resistivity, in µΩ·cm": 10.3, "the same from each cell alone, µΩ·cm": [9.6, 10.5, 10.8], "the same from η of 0.2 to 0.6 eV, µΩ·cm": 11.0, "the same for the perfect crystal, which should give zero, µΩ·cm": 0.3, "states at the Fermi level, per eV and atom": 1.2, "the perfect crystal's states there": 1.2}}, "the methods' range, as % of their mean": 3, "the resistivity over the number of defects for each 100 of all the sites, µΩ·cm": {"r²SCAN": 3.5, "PBEsol": 3.6, "LDA": 3.6}, "each element's rough share of the states at the Fermi level within the atoms' spheres, in r²SCAN, %": {"Rh": 100, "Ge": 0}, "the relaxed cells, in PBEsol": {"density, g/cm³": 12.6, "the perfect crystal's density, g/cm³": 12.7, "swelling over the perfect crystal with as many sites, % by volume (unsure by 0.5 points or more)": 0.2, "the largest principal strain of any cell against the perfect crystal, at equal volumes, % (unsure by up to 2 points)": 0.2, "rms move of the atoms from their sites, Å": 0.02, "shortest and typical distance from an atom of the first element to the nearest of the second, Å": {"Ge–Ge": [2.91, 4.17], "Ge–Rh": [2.56, 2.64], "Rh–Rh": [2.63, 2.66]}}, "the first cell": {"vectors, Å": [[3.774, -9.447, 9.449], [3.77, -7.564, -11.344], [13.198, 5.668, 0.004]], "atoms, Å": [["Ge", 15.08, -0.01, -3.78], ["Ge", 11.31, -7.57, 7.57], ["Ge", 3.78, -1.97, -2.01], ["Ge", 11.3, 1.89, 1.89], ["Ge", 3.78, 0.19, 0.0], ["Ge", 3.77, -1.97, 2.0], ["Rh", 17.0, -3.79, -9.46], ["Rh", 16.98, -5.69, -7.56], ["Rh", 16.97, -7.57, -5.67], ["Rh", 15.09, -11.34, -3.79], ["Rh", 16.97, -9.46, -3.78], ["Rh", 18.86, -7.57, -3.78], ["Rh", 15.1, -13.2, -1.89], ["Rh", 16.98, -11.34, -1.89], ["Rh", 18.86, -9.46, -1.89], ["Rh", 11.31, -5.67, -9.45], ["Rh", 13.19, -3.78, -9.45], ["Rh", 15.09, -1.9, -9.45], ["Rh", 9.44, -9.46, -7.55], ["Rh", 11.32, -7.56, -7.56], ["Rh", 13.2, -5.67, -7.56], ["Rh", 15.1, -3.8, -7.58], ["Rh", 9.43, -11.34, -5.67], ["Rh", 11.32, -9.45, -5.67], ["Rh", 13.19, -7.56, -5.67], ["Rh", 15.08, -5.68, -5.67], ["Rh", 16.96, -3.79, -5.66], ["Rh", 9.43, -13.22, -3.78], ["Rh", 11.31, -11.34, -3.78], ["Rh", 13.19, -9.45, -3.78], ["Rh", 15.08, -7.57, -3.79], ["Rh", 16.97, -5.68, -3.78], ["Rh", 9.41, -15.09, -1.89], ["Rh", 11.32, -13.22, -1.89], ["Rh", 13.2, -11.34, -1.89], ["Rh", 15.08, -9.45, -1.89], ["Rh", 16.97, -7.57, -1.89], ["Rh", 15.08, -11.32, 0.01], ["Rh", 16.98, -9.45, 0.0], ["Rh", 18.86, -7.57, 0.01], ["Rh", 5.67, -7.56, -9.45], ["Rh", 7.53, -5.65, -9.42], ["Rh", 9.43, -3.78, -9.45], ["Rh", 5.64, -9.46, -7.55], ["Rh", 7.55, -7.56, -7.55], ["Rh", 9.43, -5.67, -7.56], ["Rh", 11.32, -3.77, -7.56], ["Rh", 13.2, -1.9, -7.56], ["Rh", 15.08, -0.01, -7.56], ["Rh", 5.66, -11.35, -5.67], ["Rh", 7.55, -9.45, -5.67], ["Rh", 9.43, -7.56, -5.67], ["Rh", 11.31, -5.67, -5.66], ["Rh", 13.2, -3.78, -5.68], ["Rh", 15.09, -1.89, -5.66], ["Rh", 7.53, -11.34, -3.79], ["Rh", 9.44, -9.46, -3.78], ["Rh", 11.32, -7.56, -3.77], ["Rh", 13.2, -5.67, -3.78], ["Rh", 15.09, -3.78, -3.78], ["Rh", 7.53, -13.22, -1.89], ["Rh", 9.42, -11.34, -1.89], ["Rh", 11.31, -9.44, -1.88], ["Rh", 13.2, -7.56, -1.89], ["Rh", 15.09, -5.67, -1.89], ["Rh", 16.97, -3.79, -1.89], ["Rh", 7.55, -15.12, 0.0], ["Rh", 9.42, -13.22, 0.0], ["Rh", 11.31, -11.34, 0.0], ["Rh", 13.2, -9.45, 0.0], ["Rh", 15.08, -7.56, -0.01], ["Rh", 16.97, -5.68, 0.0], ["Rh", 13.2, -11.33, 1.89], ["Rh", 15.08, -9.45, 1.88], ["Rh", 16.96, -7.56, 1.89], ["Rh", 3.77, -7.57, -7.56], ["Rh", 5.67, -5.67, -7.57], ["Rh", 7.55, -3.77, -7.55], ["Rh", 5.66, -7.57, -5.67], ["Rh", 7.54, -5.67, -5.66], ["Rh", 9.43, -3.78, -5.67], ["Rh", 11.31, -1.89, -5.67], ["Rh", 13.19, 0.0, -5.67], ["Rh", 5.66, -9.46, -3.78], ["Rh", 7.55, -7.57, -3.79], ["Rh", 9.44, -5.67, -3.78], ["Rh", 11.31, -3.79, -3.78], ["Rh", 13.2, -1.9, -3.78], ["Rh", 5.66, -11.35, -1.89], ["Rh", 7.55, -9.45, -1.89], ["Rh", 9.42, -7.56, -1.89], ["Rh", 11.31, -5.67, -1.89], ["Rh", 13.2, -3.79, -1.89], ["Rh", 15.08, -1.9, -1.88], ["Rh", 7.54, -11.34, 0.0], ["Rh", 9.43, -9.45, 0.0], ["Rh", 11.31, -7.55, 0.0], ["Rh", 13.2, -5.67, 0.0], ["Rh", 15.08, -3.79, 0.0], ["Rh", 7.55, -13.23, 1.89], ["Rh", 9.42, -11.34, 1.89], ["Rh", 11.31, -9.44, 1.89], ["Rh", 13.2, -7.56, 1.89], ["Rh", 15.09, -5.67, 1.89], ["Rh", 16.97, -3.78, 1.89], ["Rh", 13.2, -9.45, 3.78], ["Rh", 15.09, -7.56, 3.77], ["Rh", 16.96, -5.68, 3.77], ["Rh", 3.78, -5.69, -5.69], ["Rh", 5.65, -3.78, -5.67], ["Rh", 7.55, -1.9, -5.69], ["Rh", 3.78, -7.56, -3.78], ["Rh", 5.66, -5.67, -3.78], ["Rh", 7.54, -3.78, -3.78], ["Rh", 9.42, -1.89, -3.78], ["Rh", 11.31, -0.01, -3.77], ["Rh", 13.19, 1.88, -3.78], ["Rh", 5.67, -7.57, -1.89], ["Rh", 7.54, -5.68, -1.89], ["Rh", 9.42, -3.78, -1.89], ["Rh", 11.31, -1.91, -1.89], ["Rh", 13.18, -0.01, -1.88], ["Rh", 5.66, -9.45, 0.0], ["Rh", 7.55, -7.57, 0.0], ["Rh", 9.42, -5.66, 0.0], ["Rh", 11.31, -3.78, 0.0], ["Rh", 13.19, -1.91, 0.0], ["Rh", 15.07, -0.02, 0.0], ["Rh", 5.66, -11.33, 1.88], ["Rh", 7.55, -9.45, 1.89], ["Rh", 9.43, -7.55, 1.89], ["Rh", 11.32, -5.67, 1.89], ["Rh", 13.2, -3.79, 1.89], ["Rh", 15.08, -1.91, 1.89], ["Rh", 7.54, -11.34, 3.78], ["Rh", 9.43, -9.45, 3.78], ["Rh", 11.32, -7.55, 3.78], ["Rh", 13.2, -5.67, 3.79], ["Rh", 15.09, -3.78, 3.79], ["Rh", 13.2, -7.56, 5.68], ["Rh", 15.09, -5.66, 5.68], ["Rh", 16.97, -3.78, 5.66], ["Rh", 18.85, -7.56, 3.77], ["Rh", 3.77, -3.82, -3.81], ["Rh", 5.67, -1.89, -3.8], ["Rh", 7.54, 0.0, -3.8], ["Rh", 3.77, -5.69, -1.9], ["Rh", 5.65, -3.79, -1.89], ["Rh", 7.53, -1.89, -1.88], ["Rh", 9.42, -0.01, -1.89], ["Rh", 11.31, 1.89, -1.89], ["Rh", 13.21, 3.77, -1.87], ["Rh", 3.78, -7.57, 0.0], ["Rh", 5.67, -5.68, 0.0], ["Rh", 7.53, -3.77, 0.0], ["Rh", 9.41, -1.89, 0.0], ["Rh", 11.31, 0.0, 0.01], ["Rh", 13.2, 1.89, 0.01], ["Rh", 5.67, -7.57, 1.89], ["Rh", 7.54, -5.68, 1.88], ["Rh", 9.42, -3.78, 1.89], ["Rh", 11.31, -1.89, 1.9], ["Rh", 13.19, -0.01, 1.89], ["Rh", 5.65, -9.45, 3.78], ["Rh", 7.54, -7.56, 3.77], ["Rh", 9.43, -5.66, 3.77], ["Rh", 11.31, -3.77, 3.78], ["Rh", 13.2, -1.89, 3.79], ["Rh", 15.08, -0.01, 3.79], ["Rh", 5.65, -11.35, 5.66], ["Rh", 7.55, -9.45, 5.66], ["Rh", 9.43, -7.55, 5.66], ["Rh", 11.32, -5.67, 5.67], ["Rh", 13.21, -3.79, 5.67], ["Rh", 15.08, -1.89, 5.67], ["Rh", 13.2, -5.66, 7.56], ["Rh", 15.1, -3.77, 7.56], ["Rh", 1.88, -3.79, -1.88], ["Rh", 5.66, 0.01, -1.91], ["Rh", 3.77, -3.87, 0.0], ["Rh", 5.47, -1.82, 0.0], ["Rh", 7.52, -0.01, 0.01], ["Rh", 9.42, 1.89, 0.0], ["Rh", 11.32, 3.78, 0.0], ["Rh", 3.77, -5.69, 1.89], ["Rh", 5.66, -3.78, 1.88], ["Rh", 7.51, -1.9, 1.89], ["Rh", 9.42, -0.01, 1.89], ["Rh", 3.78, -7.56, 3.78], ["Rh", 5.66, -5.67, 3.78], ["Rh", 7.54, -3.78, 3.78], ["Rh", 9.42, -1.89, 3.78], ["Rh", 11.31, 0.0, 3.79], ["Rh", 5.66, -7.56, 5.67], ["Rh", 7.54, -5.66, 5.66], ["Rh", 9.43, -3.78, 5.67], ["Rh", 11.31, -1.9, 5.67], ["Rh", 5.66, -9.44, 7.55], ["Rh", 7.55, -7.54, 7.54], ["Rh", 9.43, -5.66, 7.56], ["Rh", 2.06, -1.82, 0.0], ["Rh", 5.69, 1.92, 0.01], ["Rh", 1.89, -3.79, 1.88], ["Rh", 5.66, 0.01, 1.9], ["Rh", 3.77, -3.81, 3.81], ["Rh", 3.78, -5.68, 5.68], ["Rh", 3.77, -7.55, 7.56], ["Rh", 0.03, -0.01, 0.0]]}, "run_times": ["relaxations with the learned potential PET-MAD, and not DFT, 4 runs (208 atoms): 37 to 45 s each on 4 vCPUs (AMD EPYC).", "PBEsol relaxation, in VASP, 4 runs (208 atoms): 1,520 to 4,751 s each on 32 vCPUs (AMD EPYC, Intel Xeon).", "r²SCAN single point with optical matrix elements, in VASP, 6 runs (208 atoms): 2,583 to 8,457 s each on 32 vCPUs (AMD EPYC).", "PBEsol single point with optical matrix elements, in VASP, 6 runs (208 atoms): 1,540 to 7,260 s each on 32 vCPUs (AMD EPYC, Intel Xeon).", "LDA single point with optical matrix elements, in VASP, 6 runs (208 atoms): 1,987 to 4,901 s each on 32 vCPUs (AMD EPYC, Intel Xeon)."]}